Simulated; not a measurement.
{"formula": "V2Ir3Al", "space_group": "P4/mmm", "property": "plasma frequency and Fermi velocity", "method": {"name": "r²SCAN", "program": "The DFT code and BoltzTraP2 26.3.1", "known_error": "In our tests on 28 metals, its plasma frequencies missed the measured ones by 13% in the median and were mostly too high, most of all in the magnets Fe and FeSn, at 1.7 and 2.6 times the measured."}, "notes": ["BoltzTraP2 interpolated the bands from 5346 irreducible k-points. The sums over the Fermi surface are at 300 K, without spin–orbit coupling, averaged over magnetic domains. The plasma frequency is Drude's, unscreened. All electrons are taken to have one mean free path λ, which isn't calculated. Correlations that make electrons heavier are left out.", "These are the figures of the magnetic order that is given, and can change much with that order.", "The remaining notes are on the crystal's structure and ground state.", "r²SCAN can give a metal moments that are too large, or that the real one lacks, and can choose the wrong order."], "caution": "The crystal's structure or ground state is in some doubt; see the notes after the results.", "structure": {"cell": {"a": 2.812, "c": 10.373}, "sites": [["V", "2g", 0, 0, 0.1723], ["Ir", "1c", 0.5, 0.5, 0], ["Ir", "2h", 0.5, 0.5, 0.3395], ["Al", "1b", 0, 0, 0.5]], "relaxed_in": "r²SCAN", "starting_structure": "a calculated one from the Alexandria database"}, "values": {"plasma_frequency_eV": 4.05, "rms_fermi_velocity_1e5_m_per_s": 3.93, "resistivity_times_mean_free_path_1e-16_ohm_m2": 14.7, "lowest_plasma_frequency_eV": 4.02, "highest_plasma_frequency_eV": 4.06, "resistivity_times_mean_free_path_along_best_axis_1e-16_ohm_m2": 13.9, "resistivity_times_mean_free_path_along_worst_axis_1e-16_ohm_m2": 16.4}, "ground_state": {"method": "r²SCAN", "program": "dft", "energy_above_hull_meV_per_atom": 27, "magnetic_order": "antiferromagnetic"}, "notes_on_the_results": {"notes": ["The plasma frequency is 4.06 eV in the ab plane and 4.02 along c, with a root mean square of 4.05. On their own k-mesh, these sums have 0.56 states per eV and atom at the Fermi level.", "The resistivity times λ is 13.9 × 10⁻¹⁶ Ω m² in the ab plane and 16.4 along c, with a harmonic mean of 14.7.", "The remaining notes are on the crystal's structure and ground state.", "In its magnetic order, a distortion shifts atoms by up to 0.02 Å, which is averaged out in the structure that is given."]}, "run_times": {"this_property": ["r²SCAN single point with band energies, 44 runs (24 atoms, 512 k-points, spin-polarised): from 80 s (bands at 160 k-points) to 3.3 min (bands at 250 k-points) on 16 vCPUs, summing to 1.7 h.", "BoltzTraP2, band interpolation and Boltzmann transport, 5 runs (24 atoms, 38 bands): from 6 s (52 irreducible k-points) to 41 s (2,002 irreducible k-points) on 4 vCPUs (AMD EPYC), summing to 81 s.", "BoltzTraP2, band interpolation and Boltzmann transport (24 atoms, 38 bands, 5,346 irreducible k-points): 3.1 min on 32 vCPUs (AMD EPYC).", "Together these used 29 vCPU-hours."]}}